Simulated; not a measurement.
{"formula": "TmBr2F", "space_group": "Immm", "property": "effective masses", "method": {"name": "r²SCAN+rVV10 without spin–orbit coupling or phonons, as the bare bands' conductivity masses, averaged over each edge's carriers at 300 K", "program": "Our DFT code and BoltzTraP2 26.3.1", "known_error": "We have no test with 4f electrons in the core, and in our tests against HSE06 with spin–orbit coupling, r²SCAN's mean masses were 8% off for the electrons of 12 semiconductors and 13% off for the holes of nine, which were mostly too light."}, "notes": ["The layers lie in the ab plane.", "A carrier's mass is the harmonic mean over directions.", "The distance to the next band is the least at one k-point, among the states within 0.1 eV of the edge.", "Real 4f levels, which are left out, can lie within the gap, and then take the place of a band edge.", "Coordinates of k are in the reciprocal axes of the conventional cell.", "The remaining notes are on the crystal's structure and ground state.", "Tm is calculated as trivalent, with its 4f electrons held in the core, so their moment and levels are left out. Its PAW file is pslibrary's, regenerated with an added f projector that was set by agreement with VASP.", "Tm's empty 4f level may really lie below the conduction band, and narrow the gap.", "The gap in r²SCAN+rVV10 is usually too narrow, unless a real 4f level lies inside it."], "structure": {"cell": {"a": 4.006, "b": 4.219, "c": 12.836}, "sites": [["Tm", "2a", 0, 0, 0], ["Br", "4j", 0.5, 0, 0.1479], ["F", "2d", 0.5, 0, 0.5]], "relaxed_in": "r²SCAN+rVV10", "starting_structure": "a calculated one from the Alexandria database"}, "values": {"electron_mass_mₑ": 0.68, "electron_masses_by_direction_mₑ": {"along a": 0.32, "along c": 1.1, "along b": 2.8}, "electron_mass_within_layers_mₑ": 0.58, "electron_density_of_states_mass_mₑ": 0.95, "effective_density_of_conduction_states_at_300_K_per_cm3": 2.3e+19, "conduction_bottom_at": "zone-boundary point k = (0, 0, 1)", "distance_to_the_next_conduction_band_eV": 1.89, "hole_mass_mₑ": 2.0, "hole_masses_by_direction_mₑ": {"along b": 1.1, "along a": 3.3, "along c": 3.7}, "hole_mass_within_layers_mₑ": 1.6, "hole_density_of_states_mass_mₑ": 3.5, "effective_density_of_valence_states_at_300_K_per_cm3": 1.7e+20, "valence_top_at": "near k = (0.39, 0, 1)", "distance_to_the_next_valence_band_eV": 0.02}, "ground_state": {"method": "r²SCAN+rVV10", "program": "our DFT code", "energy_above_hull_meV_per_atom": 35, "magnetic_order_without_4f_moments": "none"}, "repeats": [{"of": "a calculation of effective masses", "report": ["Carrier masses, on the structure that our DFT code relaxed, by BoltzTraP2 on VASP's bands in r²SCAN+rVV10 without spin–orbit coupling, whose gap is 4.11 eV. They are averaged over the carriers in all of a band edge's valleys at 300 K, with one relaxation time. Below, k is in the reciprocal axes of the conventional cell.", "Electrons, whose edge lies at the zone-boundary point k = (0, 0, 1): 0.32 mₑ along a, 1.06 along c and 2.81 along b, with a harmonic mean of 0.68. Within the layers the mass runs from 0.32 mₑ along a to 2.81 along b, with a harmonic mean of 0.58. Their density-of-states mass, with all bands and valleys, is 0.95 mₑ. At the edge's own wavevector, the next band lies 2.01 eV higher. Among the states within 0.1 eV of the edge, that vertical distance falls to about 1.89 eV.", "Holes, whose edge lies at a point near k = (0.4, 0, 1): 1.08 mₑ along b, 3.31 along a and 3.78 along c, with a harmonic mean of 2.01. Within the layers the mass runs from 1.08 mₑ along b to 3.31 along a, with a harmonic mean of 1.63. Their density-of-states mass, with all bands and valleys, is 3.52 mₑ. At the edge's own wavevector, the next band lies 0.52 eV lower. Among the states within 0.1 eV of the edge, that vertical distance falls to about 0.03 eV.", "Each run chooses its own uniform k-mesh, which here has 480 points, so part of any difference from another run may be the mesh's.", "The f projector that our DFT code uses for Tm was set by agreement with VASP, so the two codes aren't wholly independent here."], "run_times": {"this_calculation": ["BoltzTraP2, band interpolation and Boltzmann transport (4 atoms, 4 bands, 586 irreducible k-points): 8 s on 4 vCPUs (Intel Xeon)."]}}], "run_times": {"this_property": ["Our DFT code, r²SCAN+rVV10 single point with band energies, 6 runs (4 atoms, 120 k-points): from 6 s (bands at 1 k-point) to 19 s (bands at 253 k-points) on 4 vCPUs (Intel Xeon), summing to 78 s.", "BoltzTraP2, band interpolation and Boltzmann transport (4 atoms, 4 bands, 588 irreducible k-points): 7 s on 4 vCPUs (Intel Xeon).", "Together these used 5.7 vCPU-minutes."]}}